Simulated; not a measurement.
{"material": "an amorphous solid of 15.0% Ga, 20.0% Ge, 65.0% Se by atoms", "nominal_atomic_percent": {"Ga": 15.0, "Ge": 20.0, "Se": 65.0}, "how_its_cells_were_made": "A learned potential (a NEP) cooled 6 melts of about 100 atoms (starting temperature 1200 K) at 0.7 K/ps, under 0.3 GPa, and another, PET-MAD, annealed them. VASP, in r²SCAN+rVV10 without spin, then relaxed each glass's atoms and volume at 0 K. The melts were cooled under a load, which was chosen to bring six trial glasses near their measured densities. So fast a quench leaves more disorder than a real glass has, and the composition may really crystallise or unmix.", "cell": "Number 1 of 6. One cell's values scatter about the glass's.", "atoms_in_the_cell": {"Ga": 14, "Ge": 20, "Se": 64}, "structure": {"method": "A learned potential's quench, last relaxed in r²SCAN+rVV10 by our DFT code.", "cubic_cell_side_angstrom": 14.193, "positions_angstrom": {"Ga": [[12.49, 11.01, 10.53], [1.51, 9.65, 8.8], [8.15, 7.61, 2.99], [10.22, 12.62, 8.89], [8.75, 3.88, 11.42], [4.45, 12.45, 9.84], [13.89, 0.92, 0.64], [1.15, 3.53, 13.27], [6.85, 5.9, 14.04], [1.88, 9.24, 1.63], [2.9, 3.06, 1.6], [4.44, 11.03, 4.13], [2.57, 0.32, 12.66], [4.63, 7.94, 0.54]], "Ge": [[9.69, 11.26, 12.81], [0.45, 6.68, 10.58], [9.67, 14.05, 1.09], [11.53, 2.13, 3.41], [7.62, 5.26, 6.13], [7.46, 2.43, 13.67], [0.13, 3.98, 2.65], [8.73, 1.69, 5.69], [12.85, 11.89, 7.44], [6.94, 13.44, 12.22], [2.19, 11.74, 6.65], [8.76, 6.54, 9.17], [11.03, 8.96, 3.36], [3.82, 11.99, 1.17], [7.08, 13.56, 7.87], [4.69, 7.37, 4.51], [10.3, 7.62, 6.03], [2.9, 4.17, 5.06], [12.88, 8.98, 13.35], [1.56, 3.09, 9.82]], "Se": [[8.91, 6.04, 12.68], [13.58, 3.62, 9.01], [14.05, 5.82, 8.41], [12.42, 8.2, 5.16], [8.83, 0.31, 9.19], [1.12, 13.37, 14.15], [13.3, 2.47, 13.14], [6.67, 5.94, 3.95], [9.35, 11.86, 2.37], [11.6, 11.14, 2.68], [1.52, 0.88, 10.52], [1.95, 4.9, 11.43], [12.06, 4.1, 2.18], [5.91, 11.46, 2.36], [10.18, 8.22, 8.27], [10.66, 11.77, 6.68], [10.54, 9.24, 13.78], [4.39, 3.5, 3.34], [3.96, 12.84, 5.65], [3.74, 6.07, 6.24], [2.24, 8.2, 10.5], [3.44, 3.68, 8.52], [2.02, 9.4, 6.49], [7.02, 8.17, 0.95], [12.36, 2.56, 5.58], [12.61, 13.24, 9.44], [8.93, 9.22, 4.67], [9.79, 4.45, 9.36], [12.21, 0.14, 2.24], [9.92, 5.32, 5.63], [4.3, 12.82, 12.24], [12.67, 7.09, 11.81], [10.3, 7.06, 2.13], [1.07, 1.78, 2.6], [5.48, 9.29, 5.47], [7.4, 11.13, 13.15], [3.32, 7.25, 2.54], [6.96, 3.95, 1.22], [6.75, 6.57, 7.87], [13.86, 10.89, 12.43], [4.76, 6.32, 13.04], [7.53, 13.84, 5.55], [7.13, 11.19, 7.77], [9.16, 2.25, 3.44], [3.28, 9.78, 13.94], [5.12, 0.27, 8.77], [10.08, 10.69, 10.44], [2.16, 11.07, 3.11], [3.06, 2.36, 6.62], [6.55, 2.99, 11.55], [1.47, 5.05, 0.96], [13.86, 8.33, 1.26], [10.62, 13.37, 13.03], [5.98, 10.63, 9.74], [8.06, 7.63, 11.16], [6.83, 0.31, 0.32], [10.74, 1.49, 6.97], [2.11, 12.0, 9.09], [9.79, 2.67, 13.22], [6.91, 3.05, 6.44], [0.7, 5.05, 4.65], [3.41, 2.47, 13.51], [0.15, 12.76, 5.88], [13.27, 9.74, 8.56]]}}, "density": {"method": "The volume that VASP's r²SCAN+rVV10 gave after the learned potential's quench.", "known_error": "It was about 4% under the measured density in 32 chalcogenide glasses and films.", "g_per_cm3": 4.35}, "thermal_conductivity": {"method": "Calculated by the harmonic theory of Allen and Feldman, in r²SCAN+rVV10 without spin, by our plane-wave PAW DFT code. That relaxed the cell's atoms again at its volume, to 0.003 eV/Å, and found its force constants by perturbation theory, at 420 eV and Γ. They were interpolated to 4×4×4 wavevectors, with the long-ranged forces of the Born charges. A mode's diffusivity sums its couplings to the others by the heat flux, and we gave that sum's delta function a Gaussian's standard deviation of 0.44 meV, which is four spacings of the lower half of the modes. The modes have Bose–Einstein statistics, and the structure is frozen at every temperature. Anharmonicity, the long free paths of sound waves, any electrons' heat and a film's interfaces are left out.", "known_error": "It usually reads low, and it failed its check on changes. For about 35 chalcogenide glasses and films at room temperature, it gave a median of about 0.75 of the measured value, and 0.6 to 1.15 for eight in ten. Most bulk selenides read about 0.7, as did Ge₂Sb₂Te₅, the best-measured film, while one laboratory's films and two Te-rich glasses mostly read high. It followed the changes among bulk Ge–Ga–Se glasses, but among like tellurides it did worse than assuming none. Other temperatures are unchecked, and many such glasses soften or crystallise below 600 K.", "at_300_k_w_per_m_k": 0.161, "along_x_y_and_z_at_300_k_w_per_m_k": [0.147, 0.149, 0.187], "by_temperature_w_per_m_k": {"100 K": 0.14, "150 K": 0.151, "200 K": 0.156, "250 K": 0.159, "300 K": 0.161, "400 K": 0.163, "500 K": 0.163, "600 K": 0.164}}, "dielectric_response": {"method": "Perturbation theory in r²SCAN+rVV10 by our DFT code, on one shifted k-point, with the ions' part from the harmonic modes at Γ. One soft mode can dominate that part in a cell.", "known_error": "These weren't checked against measurements, and defect levels in a quenched cell's gap can inflate them. In 99 chalcogenide cells the electronic constant was a median 6% above that of a method in VASP, and the static one 9%.", "electronic_dielectric_constant": 6.32, "static_dielectric_constant": 9.11, "mean_born_charges_e": {"Ga": 2.32, "Ge": 2.39, "Se": -1.25}}, "run_times": ["r²SCAN+rVV10 relaxation, perturbation theory with a field and Allen–Feldman sums in our DFT code (98 atoms): 2,924 s on 16 vCPUs (AMD EPYC)."]}